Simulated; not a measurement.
{"formula": "Cu2MnSb", "space_group": "P4/mmm", "property": "Mössbauer parameters", "of": {"nucleus": "121Sb"}, "method": {"name": "r²SCAN", "program": "dft", "known_error": "In our tests its isomer shifts missed 16 measured ones by 0.5 mm/s on average, and its quadrupole couplings missed 83 measured ones of various elements, three of them Sb's, by 10% in the median."}, "notes": ["The parameters are for atoms at rest. Velocities are for the γ ray of 37.13 keV. The coupling is eQVzz, for the ground level's tabulated quadrupole moment Q of −543 mb (Stone, IAEA, INDC(NDS)-0833, 2021).", "The hyperfine field rests on the calculated magnetic order, leaves out its orbital and dipolar parts, and isn't given as a value. At Sb in Pd₂MnSb it was 15% too large (Phys. Rev. C 13, OSTI 7362589).", "The isomer shift is against InSb, from the density at the nucleus by a straight line that is fitted to the measured shifts of 16 sites. In our tests that line put InSb itself at +0.47 mm/s, and not at zero. How well it ranks similar crystals hasn't been tested.", "Spin–orbit coupling is left out, which can move the gradients at and beside Sb. In our tests it moved some heavy elements' by next to nothing, and Bi's in Bi₂Se₃ by over half.", "The gradients are those of the magnetic state, whose order, uneven filling of the orbitals or slight distortion can give a site a gradient or an asymmetry that the structure's symmetry forbids.", "The remaining notes are on the crystal's structure and ground state.", "r²SCAN can give a metal moments that are too large, or that the real one lacks, and can choose the wrong order."], "values": {"sites": {"Sb": {"isomer_shift_mm_per_s": 1.16, "quadrupole_coupling_mm_per_s": -4.28, "Vzz_1e21_V_per_m2": 9.77, "asymmetry": 0, "Vzz_axis": "along c", "contact_hyperfine_field_T": null}}}, "structure": {"cell": {"a": 3.931, "c": 3.929}, "sites": [["Cu", "2e", 0, 0.5, 0.5], ["Mn", "1a", 0, 0, 0], ["Sb", "1c", 0.5, 0.5, 0]], "relaxed_in": "r²SCAN", "starting_structure": "a calculated one from the Alexandria database"}, "ground_state": {"method": "r²SCAN", "program": "dft", "energy_above_hull_meV_per_atom": 139, "magnetic_order": "antiferromagnetic"}, "notes_on_the_results": {"notes": ["At Sb the calculation gives a contact hyperfine field of zero.", "By Löwdin's projections, Sb's valence shell holds 1.71 s and 4.04 p electrons, of which the p orbital along the axis of Vzz holds 1.30 electrons, and the two across it 1.37 each on average. These counts move charge from anions to cations, so they compare only between sites with like neighbours, and to about 0.03 electron. In our tests an imbalance of under 0.2 electron followed the gradient poorly. In a few test crystals an s electron was worth about −19 mm/s of shift, and a p electron +1."]}, "run_times": {"this_property": ["r²SCAN single point with electric field gradients, 2 runs (8 atoms, spin-polarised): 28 s (1,408 k-points) and 64 s (3,328 k-points) on 16 vCPUs (AMD EPYC).", "r²SCAN single point (8 atoms, 1,728 k-points, spin-polarised): 39 s on 16 vCPUs (AMD EPYC).", "Together these used 35 vCPU-minutes."]}}